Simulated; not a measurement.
{"formula": "MgIr2Al", "space_group": "P4/mmm", "property": "orbital make-up of the electronic states", "method": {"name": "r²SCAN, with Löwdin's projections of the states", "program": "our DFT code", "known_error": "In our tests on 61 crystals, our DFT code and VASP agreed within 0.05 eV on a centre and 1 point on a share nine times in ten, but another choice of orbitals often changes a share by 10 to 60% of itself, and typically moves a centre by 0.1 eV, or by 0.3 for an early metal's d and 0.7 for a metal's p."}, "notes": ["Our DFT code projects the states on free atoms' orbitals, made orthogonal by Löwdin's method, and our own script averages over energy, so counts and shares are approximate.", "A shell's centre is the mean energy of the middle 80% of its filled states, over all its element's atoms, and its marks are the means around their 10% and 90% points. Its count includes its share of the bonds, so a formally empty shell has one too.", "Energies are from the Fermi level, and states are counted down to −12 eV, or −17 for Al 3p. A shell may have gaps between its marks, so its centre is a mean and needn't be a level. Weight in a distant band can pull a mark far out, and the centre too.", "Densities of states are of both spins, and are converged to about 5%, except beside narrow peaks and in dips. Those at the Fermi level are averaged over about 0.1 eV, so beside a steep edge they take in its tail.", "The rest of the states lies in shells that aren't named, such as most elements' outer s, or in no orbital, as between the atoms. Most metals' empty p shells aren't projected on, so their neighbours' counts and shares take in part of that weight.", "These states are calculated without spin–orbit coupling, which would split Ir 5d."], "values": {"filled_shells": {"Ir 5d": {"electrons_per_atom": 8.4, "centre_eV": -2.55, "lower_mark_eV": -4.9, "upper_mark_eV": -0.8}, "Al 3p": {"electrons_per_atom": 2.3, "centre_eV": -4.29, "lower_mark_eV": -7.7, "upper_mark_eV": -0.9}}, "states_at_the_fermi_level_per_eV_per_atom": 0.23, "mean_states_per_eV_per_atom_in_ranges_from_the_fermi_level": {"−1.5 to 0 eV": 0.92, "−0.3 to 0 eV": 0.29, "0 to 0.3 eV": 0.21, "0 to 1.5 eV": 0.15}, "shares_at_the_fermi_level_percent": {"Ir 5d": 57, "Al 3p": 18, "the rest": 24}, "states_at_the_fermi_level_per_eV_per_atom_of_its_element": {"Ir 5d": 0.26, "Al 3p": 0.17}}, "structure": {"cell": {"a": 3.021, "c": 6.141}, "sites": [["Mg", "1a", 0, 0, 0], ["Ir", "2h", 0.5, 0.5, 0.2642], ["Al", "1b", 0, 0, 0.5]], "relaxed_in": "r²SCAN", "starting_structure": "a calculated one from the Open Quantum Materials Database"}, "ground_state": {"method": "r²SCAN", "program": "our DFT code", "energy_above_hull_meV_per_atom": 2, "magnetic_order": "none"}, "notes_on_the_results": {"notes": ["Within 1.5 eV of the Fermi level the density of states, per eV and atom and averaged over about 0.1 eV, is highest (1.44) at the lower end of that range. Within 1.5 eV of the Fermi level it is lowest (0.10) at +1.20 eV."]}, "run_times": {"this_property": ["Our DFT code, r²SCAN single point with density of states (4 atoms, 864 k-points, 5,324-point k-mesh for the density of states): 16 s on 4 vCPUs (AMD EPYC)."]}}